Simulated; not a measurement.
{"formula": "Sc2AsSe", "space_group": "P6_3/mmc", "property": "optical response and colour of a metal", "method": {"name": "r²SCAN", "program": "dft", "known_error": "In our tests on 21 metals, its reflectance near 633 nm missed the measured one by 4 percentage points in the median, but by 19 to 28 in copper, TiN and AuAl₂, and in an earlier test by 38 in VN."}, "notes": ["The spectrum is that of independent particles, without local fields or spin–orbit coupling. The free electrons' damping isn't calculated, but taken as 0.1 eV. The transitions between bands are smeared by 0.1 eV, and their lifetimes, which would smooth peaks and dips, are left out.", "A reflectance is a flat surface's at normal incidence, and the colour is that of its mirror reflection in daylight. They and ε are means over polarisations. The film is free-standing and has that mean ε, and the sunlight is AM1.5G. The sphere is far smaller than the wavelength, and a value for a range is a mean over photon energy. The dip is the lowest clear local minimum from 390 to 750 nm, and its place is only rough.", "The lowest plasmon is taken as the first energy at which ε₁ rises through zero with an ε₂ under 2, or under 5 if that zero is sharp. The strongest peak of energy loss can lie far higher. Over 8 eV ε₁ often grazes zero, so the plasmon can be many eV wide, and another zero could have counted. Its energy hasn't been tested against measurement."], "values": {"unscreened_plasma_energy_of_free_electrons_eV": 3.6, "least_unscreened_plasma_energy_over_polarisations_eV": 2.03, "polarisation_of_plasmon_and_onset": "across c", "lowest_plasmon_eV": 10.45, "interband_onset_eV": null, "reflectance_percent": {"450 nm": 30, "550 nm": 30, "633 nm": 30, "650 nm": 30}, "permittivity_at_633_nm": {"ε1": 5.3, "ε2": 7.1}, "dip_in_reflectance": {"wavelength_nm": 440, "reflectance_percent": 30}, "interband_ε2": {"0.5 eV": 4.3, "0.75 eV": 5.0, "1 eV": 9.8, "1.25 eV": 12, "1.5 eV": 8.1, "2 eV": 7.0, "3 eV": 7.2, "5 eV": 9.7}, "colour_CIELAB": {"L*": 62, "a*": -1, "b*": 0, "C*": 1}, "sunlight_absorbed_by_an_opaque_piece_percent": 61, "daylight_through_a_10_nm_film_percent": 49, "width_of_hyperbolic_range_eV": 0.48, "absorption_of_a_small_sphere_in_water_um2_per_um3": {"400 to 700 nm": 13, "700 to 1350 nm": 12}, "mean_interband_ε2_from_800_to_2500_nm": 8.5}, "structure": {"cell": {"a": 3.843, "c": 12.899}, "sites": [["Sc", "4f", "1/3", "2/3", 0.6156], ["As", "2a", 0, 0, 0], ["Se", "2c", "1/3", "2/3", 0.25]], "relaxed_in": "r²SCAN", "starting_structure": "a calculated one from the Alexandria database"}, "ground_state": {"method": "r²SCAN", "program": "dft", "energy_above_hull_meV_per_atom": 0, "magnetic_order": "none"}, "notes_on_the_results": {"notes": ["The free electrons' plasma energy is 3.60 eV (4.2 across c and 2.0 along c). The plasmon is given for light polarised across c, where the crystal conducts best. That polarisation's ε₁ first rises through zero at 1.27 eV, but with an ε₂ of 5.7 that is too damped to count as a plasmon. The lowest zero that is sharp, or has little loss, is the plasmon at 10.45 eV.", "Up to 8 eV, the mean ε₂ of the transitions between bands has local peaks of 14 at 1.2 eV and 9.7 at 4.9 eV. For light polarised across c, the ε₂ of the transitions between bands is already over 1 at 0.3 eV, the lowest energy that is looked at, so no onset is given. A clear window, in which it stays under 1 just above the plasmon, is looked for only where the plasmon lies under 5 eV.", "At 633 nm, depending on the polarisation, it reflects 28% across c and 33% along c, a contrast of 5 points.", "Between 0.5 and 5 eV, a small sphere of it in water absorbs with its most prominent peak at 1.16 eV, where its cross-section for each volume is 14 μm² per μm³ and ε is −2.2 + 5.9i for the polarisation that absorbs most. By 5 eV that cross-section has risen further, to 42. The sphere's plasmon needs ε₁ near −3.5 and a small ε₂.", "From 0.48 eV to 0.96 eV the crystal is hyperbolic: ε₁ is negative for one polarisation and positive for another, and in both larger in size than ε₂. The loss matters least at 0.61 eV, where ε is −33 + 14i across c and 13 + 5.4i along c. Its lower end is set by the positive ε₁, and just beyond it ε is 5.5 + 6.1i along c. Its upper end is set by the negative ε₁, and just beyond it ε is −7.4 + 7.4i across c."]}, "run_times": {"this_property": ["r²SCAN single point with independent-particle optics (8 atoms, 484 k-points, 68 empty bands): 20 min on 4 vCPUs (AMD EPYC)."]}}